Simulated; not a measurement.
{"material": "amorphous SiO₂/largely crystalline HfO₂ with an oxide layer of 75% Ba and 25% Cs", "family": "dipole layers between amorphous silica and largely crystalline hafnia", "design": {"dopant": "Ba", "codopant": "Cs", "share": 25}, "added_cations_1e14_per_cm2": {"Ba": 5.44, "Cs": 1.81}, "method": "Learned potentials made this structure. NEP89 quenched the two films, and PET-MAD relaxed them, and then, with every mass set to 25 u, melted the middle of the stack at 5000 K, held it at 3200 K for 4.5 ps, cooled it to 1400 K in 9 ps and then to 100 K, and relaxed it. r²SCAN at 500 eV (PAW, Γ point, dipole correction) then relaxed it for up to 12 steps, towards 0.12 eV/Å. Atoms tagged 0 stayed where the potentials put them, and those tagged 2 moved as one body. The undoped stacks' and crystalline oxides' values were calculated beforehand in the DFT code, with the same PAW files. A threshold shift is the vacuum step of a blank, which is the same stack with a layer of HfO₂, less this stack's.", "check_against_measurements": "This method missed its check: for six elements, differences between mean shifts were 0.32 V off, where 0.25 was allowed and predicting no change gives 0.44. That supports a large change's direction, and not its size. The other quantities are unchecked. No measured shift was compared for Ba. No measured shift was compared for Cs.", "limits": "There is no silicon channel, gate metal or fixed charge, and the layer was put at the interface by hand. The potentials have no explicit long-range electrostatics. PET-MAD's energies favour large dipoles more than r²SCAN's do, so it probably exaggerates differences between layers. The slab's free faces can set its gap. The melt's height is fixed by an assumed volume for each oxide, which the added thickness mostly repeats.", "note": "This is one small glass. Its step scatters from glass to glass by 0.6 to 1.2 V, depending on the layer, so only the mean of many is a prediction. A state's shares are as the DFT code divides it among the atoms, and another division would give other shares.", "zero_of_the_shifts": "The blank only adds HfO₂ to HfO₂, which should shift nothing, yet its vacuum step lies 0.26 ± 0.05 V from that of the stack with no layer, for an unknown cause. So the zero of these shifts is unsure by about that much, and those from the blank were mostly more negative than the measured ones.", "threshold_shift_of_all_cells_V": {"mean": -1.542, "standard_error": 0.089, "cells": 127, "mean_from_the_stack_with_no_layer": -1.273}, "r2SCAN": {"vacuum_step_hafnia_less_silica_eV": -1.491, "slab_gap_eV": 3.466, "highest_filled_state_shares": {"Si": 0.05, "O": 0.94, "Hf": 0.0, "Ba": 0.02, "Cs": 0.0}, "lowest_empty_state_shares": {"Si": 0.0, "O": 0.4, "Hf": 0.6, "Ba": 0.0, "Cs": 0.0}, "threshold_shift_V": -0.135, "largest_force_left_eV_per_angstrom": 0.061, "dopants": {"Ba": {"effective_coordination_number": 5.28, "oxygen_bond_angstrom": 2.697, "share_of_its_oxygens_on_Si": 0.58, "share_of_its_oxygens_on_Hf": 0.5}, "Cs": {"effective_coordination_number": 6.14, "oxygen_bond_angstrom": 3.088, "share_of_its_oxygens_on_Si": 0.85, "share_of_its_oxygens_on_Hf": 0.15}}, "Si_O_Si_bridges": 43, "oxygens_on_one_Si": 10, "O_O_bonds": 0}, "structure_from_the_learned_potentials": {"cell_angstrom": [10.5, 10.5, 30.0], "elements": "Si Si O O Si O O Si O Si Si Si O O O O Si Si O O O O Si O O O O O Si O Si O O O O O Si O Si O Si O O O O O O O O O Si O Si Si Si Si O Si O O O O O Si Si O O O O O O Si O O O O O O Hf O O O O O Hf O O Hf O Hf O O Hf O O O Hf Hf O Hf Hf O O Hf O O O O Hf Hf O Hf Hf Hf O O O O Hf O O O O O O O Hf O Hf Hf O O Hf O O O O Hf Hf Hf O Hf O O Ba Ba Ba O O O O O Cs Ba O O Ba Ba Cs", "tags": "100111101110010111010010101001011010100111000111111010001110000100111010112212212112222221111121121222211212222121211112221111112122212121211122111111111111111", "positions_angstrom": [[5.423, 3.654, 16.869], [10.06, 7.42, 6.328], [2.42, 7.739, 7.467], [3.529, 7.978, 9.756], [9.34, 1.46, 12.91], [0.593, 3.434, 9.529], [5.672, 5.664, 12.806], [6.4, 3.985, 6.875], [5.286, 9.977, 10.316], [3.658, 2.605, 11.141], [6.498, 1.272, 12.122], [7.18, 6.887, 6.022], [9.618, 8.591, 7.38], [5.121, 2.1, 11.81], [2.889, 2.609, 8.391], [0.948, 10.0, 10.348], [10.098, 3.7, 10.786], [7.8, 4.97, 9.477], [6.654, 5.325, 5.932], [10.473, 5.23, 11.391], [2.307, 5.9, 5.671], [6.117, 7.909, 5.292], [6.559, 6.341, 11.7], [0.992, 3.598, 6.865], [4.133, 3.848, 10.06], [8.722, 7.001, 5.462], [10.167, 7.938, 11.279], [6.251, 1.048, 8.439], [8.091, 9.01, 7.745], [6.082, 7.9, 11.603], [3.432, 8.661, 8.317], [2.805, 1.32, 10.472], [3.787, 9.003, 12.494], [0.709, 1.144, 8.312], [8.546, 3.794, 10.321], [4.889, 4.062, 7.444], [9.452, 6.511, 11.092], [2.571, 5.163, 8.145], [4.986, 8.916, 5.917], [2.51, 7.012, 13.707], [1.875, 0.421, 9.391], [9.568, 10.477, 12.193], [0.806, 8.001, 5.424], [0.138, 6.085, 7.089], [6.625, 2.439, 6.294], [5.999, 10.328, 12.749], [7.312, 1.041, 10.746], [6.494, 5.569, 10.245], [10.115, 2.59, 11.968], [8.881, 6.223, 9.582], [2.593, 8.605, 13.582], [2.778, 10.134, 8.31], [0.213, 9.441, 11.66], [1.266, 2.675, 8.2], [3.678, 4.028, 8.511], [6.469, 0.862, 6.814], [2.706, 9.281, 15.033], [5.209, 9.242, 11.771], [5.952, 2.311, 16.146], [7.447, 4.266, 8.074], [7.717, 10.283, 6.758], [4.834, 8.659, 7.523], [3.55, 8.438, 5.23], [6.636, 0.083, 9.656], [1.484, 5.181, 6.92], [7.299, 7.582, 7.508], [2.816, 3.36, 12.232], [7.748, 9.471, 9.249], [7.713, 1.843, 13.051], [5.354, 0.035, 5.889], [8.173, 6.417, 12.118], [2.321, 7.546, 5.852], [4.789, 0.857, 20.208], [4.283, 4.512, 16.156], [3.641, 4.419, 24.719], [6.086, 7.913, 24.767], [8.246, 7.642, 16.882], [6.406, 6.161, 22.955], [7.523, 0.913, 23.234], [0.469, 1.074, 17.465], [3.685, 6.158, 22.758], [0.726, 7.564, 17.454], [2.797, 6.214, 19.022], [8.94, 9.661, 22.758], [7.523, 4.412, 23.241], [8.894, 7.914, 24.715], [3.64, 0.914, 24.71], [2.274, 7.91, 23.236], [6.081, 0.909, 24.759], [1.525, 4.404, 19.211], [7.656, 0.915, 21.175], [10.047, 8.254, 20.18], [8.579, 9.674, 20.589], [5.507, 8.231, 17.036], [8.887, 0.915, 24.711], [5.686, 6.184, 19.167], [1.33, 7.774, 19.413], [10.188, 6.161, 24.344], [0.391, 5.925, 20.018], [2.274, 4.412, 23.241], [4.939, 9.659, 24.338], [6.405, 2.663, 22.952], [1.16, 9.662, 22.956], [6.68, 4.405, 19.282], [7.889, 2.723, 18.977], [6.085, 4.408, 24.77], [0.218, 3.008, 19.904], [8.933, 2.666, 22.758], [4.937, 6.16, 24.346], [2.271, 0.913, 23.239], [3.684, 2.669, 22.76], [9.08, 6.342, 20.71], [7.526, 7.911, 23.24], [3.946, 2.704, 20.561], [1.155, 6.161, 22.949], [9.986, 0.602, 20.217], [2.487, 7.855, 21.131], [7.719, 7.818, 21.124], [8.932, 2.439, 20.608], [8.892, 4.419, 24.716], [3.687, 9.659, 22.754], [1.154, 2.662, 22.949], [2.409, 1.014, 21.138], [4.861, 8.238, 20.254], [2.625, 4.401, 21.048], [8.052, 4.448, 21.026], [1.184, 1.128, 19.25], [7.5, 9.503, 18.945], [10.186, 9.661, 24.345], [4.159, 6.282, 20.555], [0.836, 7.909, 24.766], [0.83, 0.913, 24.768], [4.936, 2.662, 24.345], [5.138, 3.214, 18.494], [0.834, 4.409, 24.766], [2.615, 2.639, 18.994], [3.643, 7.912, 24.709], [3.668, 9.753, 20.678], [10.185, 2.662, 24.343], [9.673, 6.226, 17.254], [0.501, 4.644, 17.532], [6.814, 7.721, 18.318], [6.41, 9.66, 22.946], [8.933, 6.163, 22.758], [3.192, 6.102, 11.35], [6.896, 6.234, 14.995], [8.995, 2.834, 16.499], [5.205, 4.335, 20.792], [9.926, 1.464, 14.394], [1.208, 9.256, 12.93], [8.308, 5.962, 18.877], [2.201, 9.687, 19.168], [1.154, 4.388, 14.261], [0.239, 9.785, 15.759], [6.758, 4.608, 17.155], [9.204, 5.358, 15.607], [3.362, 6.93, 16.387], [5.746, 0.525, 17.871], [3.646, 1.573, 14.475]]}, "structure_after_r2SCAN": {"cell_angstrom": [10.5, 10.5, 30.0], "elements": "Si Si O O Si O O Si O Si Si Si O O O O Si Si O O O O Si O O O O O Si O Si O O O O O Si O Si O Si O O O O O O O O O Si O Si Si Si Si O Si O O O O O Si Si O O O O O O Si O O O O O O Hf O O O O O Hf O O Hf O Hf O O Hf O O O Hf Hf O Hf Hf O O Hf O O O O Hf Hf O Hf Hf Hf O O O O Hf O O O O O O O Hf O Hf Hf O O Hf O O O O Hf Hf Hf O Hf O O Ba Ba Ba O O O O O Cs Ba O O Ba Ba Cs", "tags": "100111101110010111010010101001011010100111000111111010001110000100111010112212212112222221111121121222211212222121211112221111112122212121211122111111111111111", "positions_angstrom": [[5.358, 3.619, 16.76], [10.06, 7.42, 6.328], [2.42, 7.739, 7.467], [3.536, 7.987, 9.754], [9.336, 1.458, 12.88], [0.588, 3.442, 9.52], [5.635, 5.64, 12.724], [6.4, 3.985, 6.875], [5.288, 9.981, 10.314], [3.646, 2.612, 11.13], [6.483, 1.293, 12.126], [7.18, 6.887, 6.022], [9.618, 8.591, 7.38], [5.098, 2.111, 11.819], [2.889, 2.609, 8.391], [0.944, 9.992, 10.338], [10.089, 3.705, 10.772], [7.803, 4.987, 9.463], [6.654, 5.325, 5.932], [10.467, 5.228, 11.385], [2.307, 5.9, 5.671], [6.117, 7.909, 5.292], [6.546, 6.355, 11.662], [0.992, 3.598, 6.865], [4.142, 3.846, 10.053], [8.722, 7.001, 5.462], [10.16, 7.935, 11.286], [6.251, 1.048, 8.439], [8.091, 9.01, 7.745], [6.088, 7.92, 11.625], [3.432, 8.661, 8.317], [2.801, 1.318, 10.467], [3.789, 9.013, 12.501], [0.709, 1.144, 8.312], [8.534, 3.813, 10.322], [4.889, 4.062, 7.444], [9.448, 6.51, 11.079], [2.571, 5.163, 8.145], [4.986, 8.916, 5.917], [2.494, 7.031, 13.702], [1.872, 0.418, 9.389], [9.549, 10.469, 12.174], [0.806, 8.001, 5.424], [0.138, 6.085, 7.089], [6.625, 2.439, 6.294], [5.992, 10.349, 12.748], [7.295, 1.06, 10.747], [6.491, 5.616, 10.193], [10.107, 2.582, 11.939], [8.898, 6.228, 9.56], [2.589, 8.624, 13.576], [2.778, 10.134, 8.31], [0.204, 9.441, 11.648], [1.266, 2.675, 8.2], [3.678, 4.028, 8.511], [6.469, 0.862, 6.814], [2.693, 9.303, 15.026], [5.205, 9.258, 11.772], [5.916, 2.29, 16.026], [7.447, 4.266, 8.074], [7.717, 10.283, 6.758], [4.834, 8.659, 7.523], [3.55, 8.438, 5.23], [6.638, 0.088, 9.659], [1.484, 5.181, 6.92], [7.299, 7.582, 7.508], [2.775, 3.38, 12.19], [7.751, 9.479, 9.248], [7.715, 1.854, 13.042], [5.354, 0.035, 5.889], [8.156, 6.412, 12.087], [2.321, 7.546, 5.852], [4.668, 0.812, 20.084], [4.226, 4.475, 16.03], [3.549, 4.391, 24.633], [5.994, 7.885, 24.681], [8.121, 7.638, 16.863], [6.314, 6.133, 22.869], [7.431, 0.885, 23.149], [0.364, 1.043, 17.403], [3.593, 6.13, 22.673], [0.63, 7.526, 17.366], [2.669, 6.173, 18.937], [8.848, 9.633, 22.672], [7.432, 4.384, 23.155], [8.802, 7.886, 24.63], [3.548, 0.886, 24.624], [2.182, 7.882, 23.15], [5.989, 0.881, 24.674], [1.391, 4.369, 19.147], [7.546, 0.894, 21.095], [9.899, 8.219, 20.039], [8.448, 9.656, 20.494], [5.392, 8.201, 16.997], [8.796, 0.887, 24.625], [5.547, 6.134, 19.076], [1.204, 7.74, 19.334], [10.096, 6.133, 24.258], [0.286, 5.899, 19.99], [2.183, 4.384, 23.155], [4.847, 9.631, 24.252], [6.313, 2.635, 22.866], [1.068, 9.634, 22.871], [6.576, 4.365, 19.194], [7.809, 2.709, 18.886], [5.993, 4.38, 24.684], [0.128, 2.963, 19.872], [8.841, 2.638, 22.672], [4.845, 6.132, 24.26], [2.179, 0.885, 23.153], [3.592, 2.641, 22.674], [8.961, 6.315, 20.621], [7.434, 7.883, 23.154], [3.835, 2.654, 20.464], [1.064, 6.133, 22.864], [9.862, 0.568, 20.116], [2.369, 7.829, 21.044], [7.602, 7.794, 21.034], [8.823, 2.406, 20.525], [8.8, 4.391, 24.63], [3.596, 9.631, 22.668], [1.062, 2.634, 22.863], [2.314, 0.982, 21.054], [4.75, 8.192, 20.172], [2.527, 4.377, 20.962], [7.928, 4.418, 20.95], [1.073, 1.097, 19.183], [7.329, 9.52, 18.877], [10.095, 9.633, 24.26], [4.033, 6.22, 20.467], [0.744, 7.881, 24.68], [0.738, 0.885, 24.682], [4.844, 2.634, 24.259], [5.047, 3.172, 18.369], [0.743, 4.381, 24.681], [2.502, 2.62, 18.899], [3.552, 7.884, 24.623], [3.562, 9.709, 20.587], [10.094, 2.634, 24.257], [9.549, 6.222, 17.168], [0.322, 4.602, 17.499], [6.684, 7.704, 18.297], [6.318, 9.632, 22.861], [8.842, 6.135, 22.672], [3.184, 6.1, 11.352], [6.768, 6.231, 14.955], [8.863, 2.807, 16.399], [5.095, 4.275, 20.697], [9.938, 1.461, 14.356], [1.205, 9.269, 12.914], [8.181, 5.921, 18.804], [2.08, 9.651, 19.09], [1.102, 4.405, 14.25], [0.19, 9.76, 15.688], [6.677, 4.584, 17.067], [9.108, 5.404, 15.502], [3.263, 6.882, 16.355], [5.555, 0.459, 17.691], [3.507, 1.636, 14.445]]}, "run_times": ["melt and quench of 2 cells with the learned potential PET-MAD, 64 runs (159 atoms): 1,975 to 6,452 s each on 4 vCPUs (AMD EPYC, Intel Xeon).", "r²SCAN relaxation, 127 runs (159 atoms): 155 to 1,009 s each on 16 vCPUs (AMD EPYC, Intel Xeon).", "HSE06 single point, 4 runs (159 atoms): 439 to 896 s each on 16 vCPUs (AMD EPYC, Intel Xeon).", "r²SCAN relaxation (159 atoms): 468 s on 16 vCPUs (AMD EPYC)."]}